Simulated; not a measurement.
{"formula": "NaFe2(SO3)2(OH)·H2O", "space_group": "P-1", "property": "a calculation that gave no result", "of": {"calculation": "the peeling of one layer"}, "method": {"name": "the peeling of one layer, for the crystal as relaxed in r²SCAN+U+rVV10 (U = 2.5 eV on Fe)", "program": "The DFT code for the ground state"}, "notes": ["The remaining notes are on the crystal's structure and ground state.", "In our tests on oxides, the gap in r²SCAN with a U missed measured ones by 0.5 eV on average, and was about as often too wide as too narrow.", "r²SCAN+U+rVV10 can choose the wrong magnetic order, or give one to a crystal that really has none."], "caution": "Some of these results are doubtful; see the notes after them.", "structure": {"cell": {"a": 6.304, "b": 7.754, "c": 8.967, "alpha": 101.59, "beta": 109.39, "gamma": 111.32}, "sites": [["Na", "2i", 0.0756, 0.1849, 0.4177], ["Fe", "1a", 0, 0, 0], ["Fe", "1d", 0.5, 0, 0], ["Fe", "2i", 0.3156, 0.8302, 0.309], ["H", "2i", 0.0574, 0.5567, 0.7694], ["H", "2i", 0.1056, 0.7124, 0.9924], ["H", "2i", 0.1948, 0.4449, 0.233], ["S", "2i", 0.2563, 0.2546, 0.8005], ["S", "2i", 0.4323, 0.6897, 0.6474], ["O", "2i", 0.0118, 0.8373, 0.3482], ["O", "2i", 0.0831, 0.5063, 0.2026], ["O", "2i", 0.2032, 0.8518, 0.0683], ["O", "2i", 0.2351, 0.0771, 0.8624], ["O", "2i", 0.2907, 0.2571, 0.2421], ["O", "2i", 0.3208, 0.7345, 0.7694], ["O", "2i", 0.4166, 0.2591, 0.7055], ["O", "2i", 0.4592, 0.8535, 0.5706]], "relaxed_in": "r²SCAN+U+rVV10 (U = 2.5 eV on Fe)", "starting_structure": "a calculated one from the Materials Project"}, "ground_state": {"method": "r²SCAN+U+rVV10", "program": "dft", "energy_above_hull_meV_per_atom": 73, "magnetic_order": "ferrimagnetic"}, "notes_on_the_results": {"notes": ["Those differ slightly, which adds to the error of any difference between the runs, and can by itself fail a check.", "One of the crystal's layers was to be taken out into vacuum, but its electrons with a U went into other orbitals than they fill in the crystal.", "The remaining notes are on the crystal's structure and ground state.", "Its opposed Fe moments are equal, as in an antiferromagnet, and it counts as ferrimagnetic only because no symmetry relates their sites."]}, "run_times": {"this_calculation": ["r²SCAN+U+rVV10 single point, 2 runs (32 atoms, spin-polarised): 21 s (48 k-points) and 55 s (12 k-points, cell with vacuum) on 16 vCPUs (AMD EPYC).", "r²SCAN+U+rVV10 single point (32 atoms, 12 k-points, spin-polarised, cell with vacuum): 3.8 min on 16 vCPUs (AMD EPYC).", "Together these used 81 vCPU-minutes."]}}